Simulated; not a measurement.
{"formula": "BaAgGa2", "space_group": "R-3m", "property": "electric field gradients and quadrupole couplings", "method": {"name": "r²SCAN", "program": "dft", "known_error": "In our tests on 74 crystals, 83 quadrupole couplings of various elements lay typically 10% from the measured ones, and within 25% four times in five, though small ones can be far off."}, "notes": ["The gradients are for atoms at rest. Vzz is the tensor's principal value of largest size. A coupling is the size of eQVzz/h, for the isotope's tabulated quadrupole moment Q (Stone, IAEA, INDC(NDS)-0833, 2021)."], "caution": "Some of these results are doubtful; see the notes after them.", "structure": {"cell": {"a": 4.471, "c": 18.124}, "sites": [["Ba", "3a", 0, 0, 0], ["Ag", "3b", 0, 0, 0.5], ["Ga", "6c", 0, 0, 0.2048]], "relaxed_in": "r²SCAN", "starting_structure": "a calculated one from the Alexandria database"}, "values": {"sites": {"Ba": {"Vzz_1e21_V_per_m2": -4.94, "asymmetry": 0.0, "isotope": "137Ba", "quadrupole_coupling_size_MHz": 28.2, "highest_NQR_line_MHz": 14.1}, "Ag": {"Vzz_1e21_V_per_m2": 8.47, "asymmetry": 0.0}, "Ga": {"Vzz_1e21_V_per_m2": 1.14, "asymmetry": 0.0, "Vzz_axis": "along c", "isotope": "69Ga", "quadrupole_coupling_size_MHz": 4.71, "highest_NQR_line_MHz": 2.36}}}, "ground_state": {"method": "r²SCAN", "program": "dft", "energy_above_hull_meV_per_atom": 85, "magnetic_order": "none"}, "notes_on_the_results": {"notes": ["At Ga, a coarser mesh of k-points changes the gradient by 7%.", "By Löwdin's projections, Ga's p orbital along the axis of Vzz holds 0.77 electrons, and the two across it 0.76 each on average. These counts move charge from anions to cations, so they compare only between sites with like neighbours, and to about 0.03 electron. In our tests an imbalance of under 0.2 electron followed the gradient poorly.", "At Ba and Ag, a coarser mesh of k-points may change the gradient by up to a quarter, or by 0.04 × 10²¹ V/m² where it is small."]}, "run_times": {"this_property": ["r²SCAN single point with electric field gradients, 2 runs (4 atoms): 9 s (5,324 k-points) and 22 s (10,976 k-points) on 16 vCPUs (AMD EPYC).", "r²SCAN single point (4 atoms, 2,646 k-points): 20 s on 4 vCPUs (AMD EPYC).", "Together these used 9.6 vCPU-minutes."]}}